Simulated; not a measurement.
{"formula": "SrHgPb", "space_group": "P6_3mc", "property": "electric field gradients and quadrupole couplings", "method": {"name": "r²SCAN", "program": "dft", "known_error": "These runs use's own PAW data, which differ from the ground state's."}, "notes": ["The gradients are for atoms at rest. Vzz is the tensor's principal value of largest size. A coupling is the size of eQVzz/h, for the isotope's tabulated quadrupole moment Q (Stone, IAEA, INDC(NDS)-0833, 2021).", "Spin–orbit coupling is left out, which can move the gradients at and beside Hg and Pb. In our tests it moved some heavy elements' by next to nothing, and Bi's in Bi₂Se₃ by over half.", "We haven't compared a gradient at Hg and Pb with measurement, so the known error doesn't cover it."], "caution": "Some of these results are doubtful; see the notes after them.", "values": {"sites": {"Sr": {"Vzz_1e21_V_per_m2": 0.91, "asymmetry": 0.0, "isotope": "87Sr", "quadrupole_coupling_size_MHz": 6.71, "highest_NQR_line_MHz": 1.12}, "Hg": {"Vzz_1e21_V_per_m2": 13.2, "asymmetry": 0.0, "Vzz_axis": "along c", "isotope": "201Hg", "quadrupole_coupling_size_MHz": 124, "highest_NQR_line_MHz": 61.8}, "Pb": {"Vzz_1e21_V_per_m2": 2.3, "asymmetry": 0.0}}}, "structure": {"cell": {"a": 5.047, "c": 8.3}, "sites": [["Sr", "2a", 0, 0, 0], ["Hg", "2b", "1/3", "2/3", 0.1933], ["Pb", "2b", "1/3", "2/3", 0.7864]], "relaxed_in": "r²SCAN", "starting_structure": "a calculated one from the Materials Project"}, "ground_state": {"method": "r²SCAN", "program": "dft", "energy_above_hull_meV_per_atom": 0, "magnetic_order": "none"}, "notes_on_the_results": {"notes": ["At Sr and Pb, a coarser mesh of k-points may change the gradient by up to a quarter, or by 0.04 × 10²¹ V/m² where it is small.", "The remaining notes are on the crystal's structure and ground state.", "Learned potentials relaxed some other structures of this formula and put them higher, and DFT didn't calculate them, so one may still be lower.", "Spin–orbit coupling takes the ground state's density of states at the Fermi level from 0.12 to 0.16 per eV per atom."]}, "run_times": {"this_property": ["r²SCAN single point with electric field gradients (6 atoms, 2,560 k-points): 67 s on 4 vCPUs (Intel Xeon).", "r²SCAN single point with electric field gradients on a coarser k-mesh as a check (6 atoms, 1,352 k-points): 32 s on 4 vCPUs (Intel Xeon).", "Together these used 6.6 vCPU-minutes."]}}